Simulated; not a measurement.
{"formula": "Cs2YZn3F12", "space_group": "R-3m", "property": "electric field gradients and quadrupole couplings", "method": {"name": "r²SCAN", "program": "dft", "known_error": "In our tests on 74 crystals, 83 quadrupole couplings of various elements lay typically 10% from the measured ones, and within 25% four times in five, though small ones can be far off."}, "notes": ["The gradients are for atoms at rest. Vzz is the tensor's principal value of largest size. A coupling is the size of eQVzz/h, for the isotope's tabulated quadrupole moment Q (Stone, IAEA, INDC(NDS)-0833, 2021). A site's number counts its element's sites in the structure's order."], "caution": "Some of these results are doubtful; see the notes after them.", "values": {"sites": {"Cs": {"Vzz_1e21_V_per_m2": -1.11, "asymmetry": 0.0, "isotope": "133Cs", "quadrupole_coupling_size_MHz": 0.092, "highest_NQR_line_MHz": 0.02}, "Y": {"Vzz_1e21_V_per_m2": 6.41, "asymmetry": 0.0}, "Zn": {"Vzz_1e21_V_per_m2": -3.91, "asymmetry": 0.23, "Vzz_axis": "towards a neighbouring F", "isotope": "67Zn", "quadrupole_coupling_size_MHz": 11.5, "highest_NQR_line_MHz": 3.42}, "F1": {"Vzz_1e21_V_per_m2": 14.7, "asymmetry": 0.17}, "F2": {"Vzz_1e21_V_per_m2": 4.43, "asymmetry": 0.3}}}, "structure": {"cell": {"a": 7.365, "c": 19}, "sites": [["Cs", "6c", 0, 0, 0.3872], ["Y", "3a", 0, 0, 0], ["Zn", "9d", 0.5, 0, 0.5], ["F", "18h", 0.1285, 0.8715, 0.1759], ["F", "18h", 0.1453, 0.8547, 0.9401]], "relaxed_in": "r²SCAN", "starting_structure": "a calculated one from the Alexandria database"}, "ground_state": {"method": "r²SCAN", "program": "dft", "energy_above_hull_meV_per_atom": 20, "magnetic_order": "none"}, "notes_on_the_results": {"notes": ["At Cs, Y, F1 and F2, a coarser mesh of k-points may change the gradient by up to a quarter, or by 0.04 × 10²¹ V/m² where it is small.", "The remaining notes are on the crystal's structure and ground state.", "The ground state's Fermi level lies about 0.5 eV below a gap of about 5.6 eV, with 1 hole between them for every 18 atoms.", "By the formula's charges, its anions' p bands have holes, which r²SCAN tends to spread too far. A real crystal would probably trap those, on single anions or between two, and so have a gap."]}, "run_times": {"this_property": ["r²SCAN single point with electric field gradients, 2 runs (18 atoms): 14 s (7×7×7 k-mesh) and 17 s (9×9×9 k-mesh) on 16 vCPUs (Intel Xeon)."]}}